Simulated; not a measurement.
{"formula": "Y4RhPt3", "space_group": "Pmm2", "property": "surface energy and work function", "of": {"face": "(0 0 1)", "terminations": ["Y, with Pt at 0.54 Å and Rh at 2.38 Å beneath it as cut", "Y, with Pt at 0.56 Å and Pt at 2.38 Å beneath it as cut"]}, "method": {"name": "r²SCAN on a slab", "program": "dft", "known_error": "In our r²SCAN tests, work functions were 0.2 eV too low on average and up to 0.7 (37 faces of 16 crystals), and five elements' mean surface energies within 21% of measurement; compounds' are untested."}, "notes": ["The surface stress is rough: in our test on one face of a metal, it went from 0.8 to 1.9 N/m with the mesh and the thickness.", "The cut breaks 12.1 Y–Pt (2.91 to 2.93 Å) bonds per nm², for the two new faces together.", "The slab's two sides differ, so its energy and stress are their means, and any pair of numbers is in the order of the terminations.", "The slab is bare and stoichiometric. A learned potential (PET-OMat) chose its cut and starting positions, from which r²SCAN relaxed it, with its middle held. A reconstruction may have been missed, and no other thickness was tried.", "The values leave out spin–orbit coupling."], "structure": {"cell": {"a": 3.788, "b": 4.374, "c": 10.559}, "sites": [["Y", "1a", 0, 0, 0], ["Y", "1b", 0, 0.5, 0.2845], ["Y", "1c", 0.5, 0, 0.5091], ["Y", "1d", 0.5, 0.5, 0.7826], ["Rh", "1a", 0, 0, 0.7341], ["Pt", "1b", 0, 0.5, 0.5602], ["Pt", "1c", 0.5, 0, 0.2313], ["Pt", "1d", 0.5, 0.5, 0.0587]], "relaxed_in": "r²SCAN", "starting_structure": "a calculated one from the Alexandria database", "slab": {"atoms": 8, "thickness_A": 10.6, "surface_cell": {"a": 3.79, "b": 4.37, "gamma": 90.0}}}, "values": {"mean_surface_energy_J_per_m2": 1.09, "work_function_eV": [2.98, 2.96], "mean_tensile_surface_stress_averaged_over_directions_N_per_m": 1.6, "outer_atoms_move_out_from_slab_middle_A": [{"Y": -0.08}, {"Y": -0.1}]}, "ground_state": {"method": "r²SCAN", "program": "dft", "energy_above_hull_meV_per_atom": 21, "magnetic_order": "none"}, "notes_on_the_results": {"notes": ["Another cut of this face gives 1.11 J/m², as the mean of its two sides."]}, "run_times": {"this_property": ["The learned potential PET-OMat, first guess at the structure, which DFT may not use (8 atoms): 8 s on 4 vCPUs (AMD EPYC).", "The learned potential PET-OMat, screening and relaxations of candidate slabs, 3 runs (at most 112 atoms): from 24 s (1 face) to 2.4 min (13 faces) on 16 vCPUs, summing to 3.5 min.", "r²SCAN relaxation in a fixed cell, 5 runs (cell with vacuum): from 13 s (8 atoms, 90 k-points, 4 steps) to 3.4 min (48 atoms, 20 k-points, 5 steps) on 16 vCPUs (Intel Xeon), summing to 7.6 min.", "r²SCAN single point, 2 runs (8 atoms, 195 k-points, cell with vacuum): 66 to 69 s each on 4 vCPUs (Intel Xeon).", "r²SCAN single point, 7 runs: from 16 s (8 atoms, 1,365 k-points) to 2.5 min (48 atoms, 40 k-points, cell with vacuum) on 16 vCPUs (Intel Xeon), summing to 7.6 min.", "Together these used 5.2 vCPU-hours.", "These runs were for 5 cuts of its faces together."]}}